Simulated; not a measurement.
{"what": "the C 1s and Si 2p XPS lines at a defect", "defect": "interstitial H", "place": "6.8 Å into the 4H-SiC from interface 2, 4H-SiC(11-20) under nitrided SiO₂", "stack": "nitrided SiO₂ on 4H-SiC(11-20)", "model": "The clean cell has 251 atoms and is 10.7 × 10.1 Å in the plane. It repeats 15 Å of 4H-SiC and 12 Å of amorphous SiO₂, with no vacuum. In the plane the 4H-SiC has r²SCAN's lattice constant (a = 3.078 Å). The film is one small, fully bonded network of about 2.3 g/cm³, which stands in for the glass. Each face has seven Si–O and one C–Si bonds to the film, with six threefold N atoms in place of C. The cell is one of 48 networks that were annealed by switching bonds under a model of springs, with four H atoms on chosen sorts of site. The learned potential PET-MAD relaxed the lowest, and r²SCAN chose among eight for a low energy, a clean gap, a small field in the channel and a usual density. The cell was aged until 47 anneals and pushes with PET-MAD proposed nothing that r²SCAN put 0.01 eV lower. r²SCAN then relaxed its atoms and its period. A real interface has many local structures, and this is only one.", "method": "XPS binding energies by ΔSCF in VASP 6.6.1, with plane waves to 420 eV and PAW potentials, in the screened hybrid HSE06, the meta-GGA r²SCAN and the GGA PBEsol, each self-consistent. A binding energy is the total energy with one core electron taken from one atom, less the ground state's, with the atoms held. The valence electrons relax about the hole. The hole is spherical and has no spin, and the other core electrons are frozen, so there are no multiplets, spin–orbit splittings, satellites or widths. The structures were relaxed beforehand in our DFT code's HSE06. The runs have the one k-point (¼, ¼, ¼). The electron leaves the cell, and the hole's periodic images are removed by this study's own solution of Komsa and Pasquarello's model, with the layers' calculated optical permittivities. That leaves a lone hole at its nearest interface, with the thick layer on each side going on for ever, and with any layer of under 8.5 Å between them as it is. No layer has free carriers. The defect has the lowest form that a search found near its site, from starts that were built by rule or proposed by learned potentials. It's named as it was built, and its bonds show what it became. Only a few of the added and near atoms have a hole. Most near ones were picked for a bond to an added atom or for the largest change of their potential in our DFT code, so they aren't typical. Each charge has the spin that a search for lower electronic states found in our DFT code, and keeps it with the hole. Of the charges that stayed at the defect, those given are up to three that HSE06 has lowest as the Fermi level crosses the gap of 4H-SiC, with the one at its top, and the neutral one of a bare O vacancy. None under −4 was tried, and those over +4 only for some impurities and added protons. The defect's own images are removed by that model too, with static permittivities, and its cell is lined up with the clean stack at the far atoms. The PAW files are C, H, N, O and Si_GW. VASP's warning from BRMIX comes once, as a charged cell's run starts from neutral atoms' densities, and is harmless there. Where mixing didn't settle, a run went on by direct minimisation, and any error from FEXCP is that first try's.", "known_errors": "Against measurements, this study's HSE06 values (r²SCAN's at metals) were off on average by 0.32 eV (28.4%) in 55 shifts of atoms at interfaces or defects (with the right sign in 50 of the 51 of 0.3 eV or more), 0.33 eV (12.1%) in 16 shifts between layers (with the right sign in 16 of the 16 of 0.3 eV or more) and 0.42 eV (42% of a typical shift of 1 eV) in 38 lines counted from another element's or from a metal's Fermi level. Our marks are 25% with nine right signs in ten for each of the first two groups, and 0.5 eV for the third. By those, the first misses. Without GeO₂'s values, whose miss led us to change Ge's PAW file, the first group was 0.29 eV (26.6%) off, and the first misses. 49 more measured values have no calculated one. A measured peak's assignment to a bonding is itself often inferred, and some were measured on another shell, as Ga's and Ge's 3d. Of the shifts in the first two groups, Si's 36 were 0.20 eV (10.8%) off. As a test of the frozen core, HSE06's shifts between gas molecules were set against all-electron ΔSCF in PySCF: C 1s was, on average over 6 shifts, 0.09 eV (2%) off, mostly too large; Si 2p was, on average over 5 shifts, 0.26 eV (12%) too large. In r²SCAN, a cell of twice the area moved six shifts in three clean stacks by up to 0.04 eV (4% of a shift of 1 eV), and a 4 × 4 mesh of k-points by up to 0.01. A shift between two layers includes this model's interface dipole. Its error can only be judged from the band offsets, which have the functional's own error too. Over this study's defects the size checks average 0.02, 0.03 and 0.07 eV at charges 0, ±1 and ±2 (about 9, 3 and 6% of the initial-state changes), though far-reaching forms have none. At ±3 and ±4, where few have one, the correction for the defect's images averages 0.4 eV (25%). No higher charge has one, so those are the least sure. ", "conventions": "A shift is positive where the binding energy is higher, and counts from a layer's mean line in the clean stack: C 1s and Si 2p from that of the 4H-SiC. A mean line is that of the layer's regular inner atoms, with their mean initial state and the mean screening of up to three of them. A shift's initial-state part is that of the core's Kohn–Sham level in the ground state, and its final-state part is the rest, which comes from how the hole is screened. Each binding energy is calculated as a difference from the same line in a gas, and put on an absolute scale by the measured C 1s at 290.91 eV in CH₄ (as given in Huang, J. Chem. Theory Comput., 20, 7990, 2024) and Si 2p at 107.3 eV in SiH₄ (as given in Ozaki, arXiv:1607.05544, 2016). A shift uses no measured value. The valence edge of 4H-SiC is its bulk's, at the layer's middle in the clean stack, in each functional's own bands, and a crystal's includes spin–orbit coupling. Its distance from this cell's last filled level is our DFT code's, with r²SCAN's for PBEsol. A measurement from the Fermi level is higher by that level's height over the edge. An IAO charge is an atom's charge in our DFT code's intrinsic atomic orbitals, in HSE06, without the hole. Atoms keep their numbers in the clean stack. A depth counts from the plane that divides two layers, which an interface's own atoms can lie on either side of. Both interfaces are 4H-SiC(11-20) under nitrided SiO₂. Added atoms follow the last. A change is an atom's binding energy with the defect, less its own in the clean stack. Places in Å count from the defect's centre, with z across the layers. A size check is what a cell of twice the area, relaxed again, would add to a line's initial-state part, going by the potential at that atom in our DFT code's HSE06. The values don't include it.", "mean_lines_of_the_clean_stack": [{"line": "Si 2p", "layer": "4H-SiC", "inner_atoms": 48, "of_which_a_hole_counts_in_the_mean": 1, "shift_eV": "the zero", "Si 2p binding energy from the valence edge of 4H-SiC, eV": {"HSE06": 99.26, "r²SCAN": 99.61, "PBEsol": 99.83}, "standard_deviation_of_their_initial_state_shifts_in_PBEsol_eV": 0.07, "slope_of_the_layer's_initial_state_shifts_along_z_in_PBEsol_eV_per_nm": 0.0, "part of the line that is screening by the other layers, in the continuum model, eV": 0.04}, {"line": "C 1s", "layer": "4H-SiC", "inner_atoms": 48, "of_which_a_hole_counts_in_the_mean": 1, "shift_eV": "the zero", "C 1s binding energy from the valence edge of 4H-SiC, eV": {"HSE06": 281.51, "r²SCAN": 281.8, "PBEsol": 282.26}, "standard_deviation_of_their_initial_state_shifts_in_PBEsol_eV": 0.06, "slope_of_the_layer's_initial_state_shifts_along_z_in_PBEsol_eV_per_nm": 0.0, "part of the line that is screening by the other layers, in the continuum model, eV": 0.04}, {"line": "Si 2p", "layer": "amorphous SiO₂", "inner_atoms": 16, "of_which_a_hole_counts_in_the_mean": 3, "shift_eV": {"HSE06": 2.8, "r²SCAN": 2.86, "PBEsol": 2.62}, "Si 2p binding energy from the valence edge of 4H-SiC, eV": {"HSE06": 102.06, "r²SCAN": 102.47, "PBEsol": 102.45}, "standard_deviation_of_their_initial_state_shifts_in_PBEsol_eV": 0.14, "slope_of_the_layer's_initial_state_shifts_along_z_in_PBEsol_eV_per_nm": 0.04, "part of the line that is screening by the other layers, in the continuum model, eV": -0.16}], "the_same_atoms_in_the_clean_stack": [{"atom": "C82", "place": "6.8 Å into the 4H-SiC from interface 1", "bonds_angstrom": {"Si101": 1.876, "Si69": 1.876, "Si89": 1.882, "Si81": 1.895}, "iao_charge": -1.07, "C 1s shift, eV": {"HSE06": -0.06, "r²SCAN": -0.06, "PBEsol": -0.06}, "parts_of_PBEsol's_shift_eV": {"initial_state": -0.07, "final_state": 0.01}}, {"atom": "Si83", "place": "6.8 Å into the 4H-SiC from interface 1", "bonds_angstrom": {"C96": 1.884, "C70": 1.887, "C84": 1.893, "C102": 1.894}, "iao_charge": 1.05, "Si 2p shift, eV": {"HSE06": 0.02, "r²SCAN": 0.02, "PBEsol": 0.02}, "parts_of_PBEsol's_shift_eV": {"initial_state": 0.03, "final_state": -0.01}}, {"atom": "Si101", "place": "5.3 Å into the 4H-SiC from interface 1", "bonds_angstrom": {"C114": 1.869, "C82": 1.876, "C108": 1.883, "C102": 1.89}, "iao_charge": 1.07, "Si 2p shift, eV": {"HSE06": -0.09, "r²SCAN": -0.09, "PBEsol": -0.1}, "parts_of_PBEsol's_shift_eV": {"initial_state": -0.12, "final_state": 0.02}}], "with_the_defect": [{"charge": "+1", "net_spin_moment_mu_B": 0, "Fermi levels at which our DFT code's HSE06 has it lowest of the charges that stayed at the defect, in eV over the valence edge of 4H-SiC where that layer comes nearest, in a gap of 3.13 eV": [0.0, 1.8], "place": "7.3 Å into the 4H-SiC from interface 2", "new_bonds_angstrom": {"C82–H252": 1.11}, "atoms_with_a_hole": [{"atom": "C82", "which": "bonded to the added H", "place": "6.9 Å into the 4H-SiC from interface 1", "bonds_angstrom": {"H252": 1.11, "Si81": 1.936, "Si101": 1.955, "Si89": 1.988}, "iao_charge": -1.03, "C 1s shift, eV": {"HSE06": 1.58, "r²SCAN": 1.6, "PBEsol": 1.46}, "parts_of_PBEsol's_shift_eV": {"initial_state": 1.46, "final_state": 0.0}, "change_eV": {"HSE06": 1.64, "r²SCAN": 1.66, "PBEsol": 1.51}, "parts_of_PBEsol's_change_eV": {"initial_state": 1.53, "final_state": -0.02}, "size_check_eV": 0.01}, {"atom": "Si83", "which": "4.2 Å from the defect's centre", "place": "6.8 Å into the 4H-SiC from interface 1", "bonds_angstrom": {"C96": 1.879, "C84": 1.885, "C70": 1.887, "C102": 1.896}, "iao_charge": 1.06, "Si 2p shift, eV": {"HSE06": 0.41, "r²SCAN": 0.4, "PBEsol": 0.36}, "parts_of_PBEsol's_shift_eV": {"initial_state": 0.37, "final_state": -0.01}, "change_eV": {"HSE06": 0.39, "r²SCAN": 0.38, "PBEsol": 0.34}, "parts_of_PBEsol's_change_eV": {"initial_state": 0.35, "final_state": -0.01}, "size_check_eV": 0.02}, {"atom": "Si101", "which": "3.0 Å from the defect's centre", "place": "5.3 Å into the 4H-SiC from interface 1", "bonds_angstrom": {"C114": 1.855, "C102": 1.867, "C108": 1.869, "C82": 1.955}, "iao_charge": 1.11, "Si 2p shift, eV": {"HSE06": 0.98, "r²SCAN": 0.95, "PBEsol": 0.85}, "parts_of_PBEsol's_shift_eV": {"initial_state": 0.85, "final_state": 0.0}, "change_eV": {"HSE06": 1.07, "r²SCAN": 1.04, "PBEsol": 0.95}, "parts_of_PBEsol's_change_eV": {"initial_state": 0.97, "final_state": -0.02}, "size_check_eV": 0.01}], "near_atoms_angstrom": {"H252": [0.0, 0.0, 0.0], "C82": [-0.52, 0.11, 0.97], "Si69": [-1.55, 0.84, -0.59], "Si89": [1.33, 0.83, 1.08], "C50": [-0.57, 0.16, -2.04], "C68": [2.11, 0.16, -0.49], "Si81": [-0.57, -1.82, 1.04], "Si57": [1.23, 0.8, -2.05], "Si49": [-0.58, -1.75, -2.06], "Si67": [2.1, -1.74, -0.51], "C66": [-1.46, -2.37, -0.51], "C86": [1.21, -2.37, 1.03], "Si101": [-1.44, 0.8, 2.56], "C70": [-1.46, 2.68, -0.51], "C90": [1.22, 2.68, 1.03], "C76": [-3.25, 0.16, -0.52], "C54": [1.2, -2.37, -2.04], "Si83": [-2.34, 3.31, 1.03]}, "PBEsol's initial-state changes of the near atoms' lines, with no hole, eV": {"C82 1s": 1.53, "Si69 2p": 0.91, "Si89 2p": 0.83, "C50 1s": 0.6, "C68 1s": 0.57, "Si81 2p": 0.56, "Si57 2p": 0.46, "Si49 2p": 0.4, "Si67 2p": 0.39, "C66 1s": 0.43, "C86 1s": 0.42, "Si101 2p": 0.97, "C70 1s": 0.5, "C90 1s": 0.49, "C76 1s": 0.47, "C54 1s": 0.36}}, {"charge": "−1", "net_spin_moment_mu_B": 0, "Fermi levels at which our DFT code's HSE06 has it lowest of the charges that stayed at the defect, in eV over the valence edge of 4H-SiC where that layer comes nearest, in a gap of 3.13 eV": [1.81, 3.13], "place": "6.8 Å into the 4H-SiC from interface 1", "new_bonds_angstrom": {"Si69–H252": 1.81, "Si83–H252": 1.78, "Si95–H252": 1.83, "Si101–H252": 1.8}, "atoms_with_a_hole": [{"atom": "C82", "which": "2.2 Å from the defect's centre", "place": "6.8 Å into the 4H-SiC from interface 1", "bonds_angstrom": {"Si89": 1.857, "Si81": 1.87, "Si101": 1.885, "Si69": 1.886}, "iao_charge": -1.08, "C 1s shift, eV": {"HSE06": -0.72, "r²SCAN": -0.71, "PBEsol": -0.65}, "parts_of_PBEsol's_shift_eV": {"initial_state": -0.64, "final_state": -0.01}, "change_eV": {"HSE06": -0.66, "r²SCAN": -0.65, "PBEsol": -0.59}, "parts_of_PBEsol's_change_eV": {"initial_state": -0.57, "final_state": -0.02}, "size_check_eV": 0.01}, {"atom": "Si83", "which": "bonded to the added H", "place": "6.8 Å into the 4H-SiC from interface 1", "bonds_angstrom": {"H252": 1.779, "C96": 1.895, "C70": 1.9, "C102": 1.907, "C84": 1.952}, "iao_charge": 1.05, "Si 2p shift, eV": {"HSE06": -0.55, "r²SCAN": -0.54, "PBEsol": -0.51}, "parts_of_PBEsol's_shift_eV": {"initial_state": -0.44, "final_state": -0.07}, "change_eV": {"HSE06": -0.57, "r²SCAN": -0.56, "PBEsol": -0.53}, "parts_of_PBEsol's_change_eV": {"initial_state": -0.47, "final_state": -0.06}, "size_check_eV": 0.0}, {"atom": "Si101", "which": "bonded to the added H", "place": "5.3 Å into the 4H-SiC from interface 1", "bonds_angstrom": {"H252": 1.803, "C82": 1.885, "C108": 1.894, "C102": 1.898, "C114": 1.925}, "iao_charge": 1.07, "Si 2p shift, eV": {"HSE06": -0.66, "r²SCAN": -0.65, "PBEsol": -0.62}, "parts_of_PBEsol's_shift_eV": {"initial_state": -0.58, "final_state": -0.04}, "change_eV": {"HSE06": -0.56, "r²SCAN": -0.55, "PBEsol": -0.52}, "parts_of_PBEsol's_change_eV": {"initial_state": -0.47, "final_state": -0.05}, "size_check_eV": 0.0}], "near_atoms_angstrom": {"H252": [0.0, 0.0, 0.0], "Si83": [-0.01, 1.78, 0.01], "Si101": [0.85, -0.63, 1.46], "Si69": [0.85, -0.63, -1.48], "Si95": [-1.71, -0.63, -0.01], "C70": [0.9, 1.27, -1.58], "C96": [-1.83, 1.27, -0.01], "C102": [0.9, 1.26, 1.6], "C108": [-0.91, -1.32, 1.56], "C76": [-0.91, -1.31, -1.57], "C82": [1.82, -1.31, -0.01], "Si127": [-1.76, -0.66, 3.05], "Si103": [2.66, 1.87, 1.55], "Si71": [2.66, 1.87, -1.55], "Si51": [0.0, 1.87, -3.08], "Si111": [-2.68, 1.87, 1.53], "Si63": [-1.78, -0.66, -3.07]}, "PBEsol's initial-state changes of the near atoms' lines, with no hole, eV": {"Si83 2p": -0.47, "Si101 2p": -0.47, "Si69 2p": -0.45, "Si95 2p": -0.46, "C70 1s": -0.58, "C96 1s": -0.57, "C102 1s": -0.58, "C108 1s": -0.56, "C76 1s": -0.54, "C82 1s": -0.57, "Si127 2p": -0.41, "Si103 2p": -0.4, "Si71 2p": -0.4, "Si51 2p": -0.4, "Si111 2p": -0.4, "Si63 2p": -0.39}}], "agreement_of_the_functionals_on_the_changes": {"margin": 0.1, "all methods": {"on_each_atom's_sign": {"agree": 6, "disagree": 0}, "on_each_pair's_order": {"agree": 12, "disagree": 0, "too_close_to_tell": 3}}, "r²SCAN against HSE06": {"on_each_atom's_sign": {"agree": 6, "disagree": 0}, "on_each_pair's_order": {"agree": 12, "disagree": 0, "too_close_to_tell": 3}, "mean_difference": 0.00167, "mean_absolute_difference_as_percent_of_the_mean_size": 1.8, "mean_absolute_difference_in_changes_between_atoms_as_percent_of_their_mean_size": 1.8}, "PBEsol against HSE06": {"on_each_atom's_sign": {"agree": 6, "disagree": 0}, "on_each_pair's_order": {"agree": 12, "disagree": 0, "too_close_to_tell": 3}, "mean_difference": -0.025, "mean_absolute_difference_as_percent_of_the_mean_size": 9.2, "mean_absolute_difference_in_changes_between_atoms_as_percent_of_their_mean_size": 9.0}}, "median minutes for one hole on 32 CPUs, with each functional starting from the last one's orbitals": {"PBEsol": 2.5, "r²SCAN": 3.3, "HSE06": 14.3}, "run_times": ["single points of the ground state in VASP, in PBEsol, then r²SCAN, then HSE06, 3 runs (251 to 252 atoms): 1,170 to 1,236 s each on 32 vCPUs (AMD EPYC).", "single points with a core hole in VASP, in PBEsol, then r²SCAN, then HSE06, 14 runs (251 to 252 atoms): 838 to 1,845 s each on 32 vCPUs (AMD EPYC, Intel Xeon)."]}